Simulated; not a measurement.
{"fragment": "C6H6", "formula": "C6H6", "abbreviations": {"C6H6": "benzene, C6H6"}, "face": "Mo(321)", "about": "Part of a network of reactions for the thermal atomic layer deposition of Mo on itself. The slab was cut from the crystal at rev-vdW-DF2's lattice (a = 3.149 Å), and is 8.2 Å thick, with its lowest 45% of atoms held. It has narrow (110) terraces, between close-packed steps. In rev-vdW-DF2's tests of this slab with Cl, CO and an adatom, a finer k-mesh than the energies' moved an energy of adsorption by up to 0.02 eV (0.9%), a wider cell (where the site was the same) by 0.010 eV (0.5%), and more held layers by 0.007 eV (0.4%), where the percentages are of those energies' mean size.", "method": "Plane-wave PAW DFT. rev-vdW-DF2 made the structures and vibrations, from starts that learned potentials proposed, and r²SCAN+rVV10, optB88-vdW and RPBE are single points on those structures. optB88-vdW is close kin to rev-vdW-DF2, so their agreement shows little, and RPBE has no dispersion, so it binds large fragments too weakly. A star marks what is adsorbed. Each fragment is alone in its cell on a clean face, where a film that grows is crowded and rough. Energies are electronic, with no zero-point energy unless they say so. The slab is Mo66, with its lowest 30 atoms held, in a cell of 1.11 nm² by 25 Å, with a dipole correction. Its k-mesh is 2×2 shifted for structures and 3×3 for energies, which are extrapolated from a Gaussian smearing of 0.2 eV. Each energy had a search for lower electronic states. rev-vdW-DF2's also tested for a magnet, and the other methods have spin only where it found one. Free molecules and solids were relaxed in rev-vdW-DF2 too, in cells and meshes of their own, and each method has one cutoff for them and the slab. Atoms count as bonded within 1.22 times the sum of their covalent radii plus 0.1 Å, and hollows of different stacking aren't told apart. Wavenumbers are with the slab held still, so by the reduced mass the stretch of a bond to one of its atoms is too low, by up to about half where that atom is much the lighter.", "search": "The learned potential PET-MAD relaxed 112 starts, which were made by docking it at random sites. It then tried 96 changes to the lowest. Another learned potential relaxed 144 more starts. DFT relaxed 5 of the proposed structures.", "known_errors": ["Against 9 binding energies of H, O and small molecules on Ru, Rh and Ir, derived from measurements, the mean absolute error was 0.33 eV (29% of the mean size) in rev-vdW-DF2, 0.49 (43%) in r²SCAN+rVV10, 0.33 (29%) in optB88-vdW and 0.29 (25%) in RPBE. In rev-vdW-DF2, all of them were too strong. RPBE's error is mostly that of NH₃ and two alkanes, which it binds too weakly or not at all. In rev-vdW-DF2, 7 differences between them of over 0.2 eV (0.61 on average) were 25% off, and 100% had the right sign. So rev-vdW-DF2 missed our pass mark (0.2 eV and 25%, with differences under 50% off and 85% right in sign). Trends between faces are barely tested. No measured case had a halogen, a precursor or a large ligand, or was on Mo or a compound.", "A random 75 early fragments were searched again, about three times as hard and from another seed. In rev-vdW-DF2 that found a state over 0.1 eV lower (3% of a mean formation energy) in 6 of them, by at most 0.8 eV. The larger ones among them had had about 50 to 65 starts on PET-MAD, where later ones have 112."], "first_starts_that_became_something_else_on_PET-MAD": {"cyclo[CCHCHCHCHCH]* + H*": 8, "cyclo[CCCHCHCHCH]* + 2 H*": 2}, "adsorption_energy_eV": {"reaction": "C6H6(g) → C6H6*", "rev-vdW-DF2": -2.47, "r²SCAN+rVV10": -2.82, "optB88-vdW": -2.26, "RPBE": -0.96, "range": "1.86 eV, 87% of their mean size (0.56 eV without RPBE)", "signs": "agree"}, "formation_energy_eV": {"reaction": "6 CH4(g) → C6H6* + 9 H2(g)", "rev-vdW-DF2": 3.89, "r²SCAN+rVV10": 4.45, "optB88-vdW": 4.01, "RPBE": 6.04, "range": "2.15 eV, 47% of their mean size (0.56 eV without RPBE)", "signs": "agree"}, "desorption": {"about": "Whole, by detailed balance with an ideal gas, assuming that every collision sticks with no barrier, on 15 sites a nm². It may react sooner. The adsorbate's atoms vibrate harmonically on a rigid slab, with imaginary modes and those under 50 cm⁻¹ raised to that, which understates the entropy of what is loosely bound.", "°C": [200, 300, 400], "rev-vdW-DF2_zero_point_change_on_adsorbing_eV": -0.11, "free_energy_of_adsorption_at_10_Pa_eV": {"rev-vdW-DF2": [-1.29, -1.03, -0.77], "r²SCAN+rVV10": [-1.64, -1.38, -1.12], "optB88-vdW": [-1.08, -0.82, -0.57], "RPBE": [0.22, 0.48, 0.74]}, "log10_rate_constant_per_s": {"rev-vdW-DF2": [-9.8, -5.1, -1.9], "r²SCAN+rVV10": [-13.5, -8.2, -4.5], "optB88-vdW": [-7.6, -3.3, -0.4], "RPBE": [6.3, 8.2, 9.4], "range": [19.8, 16.4, 13.9], "range_without_RPBE": [5.9, 4.9, 4.1]}}, "in_rev-vdW-DF2": {"bonded": "C to 2 Mo (×4); C to 1 Mo (×2)", "bonds_to_the_slab_Å": {"C1–Mo(s)": [2.44, 2.52], "C3–Mo(s)": [2.39, 2.5], "C5–Mo(s)": [2.4, 2.43], "C7–Mo(s)": [2.22], "C9–Mo(s)": [2.44, 2.68], "C11–Mo(s)": [2.23]}, "own_bonds_Å": {"C1–C3": 1.49, "C3–C5": 1.48, "C5–C7": 1.44, "C7–C9": 1.43, "C1–C11": 1.45, "C9–C11": 1.46}, "bader_charge_e": -1.07, "bader_charges_e": {"C1": -0.22, "C3": -0.25, "C5": -0.26, "C7": -0.17, "C9": -0.21, "C11": -0.19}, "work_function_eV": {"clean": 4.45, "with_it": 3.94}, "d_band_centre_of_the_bonded_atoms_when_clean_eV": -0.17, "largest_move_of_a_slab_atom_Å": 0.18, "wavenumbers_cm-1": "91 138 155 258 271 306 430 447 529 538 571 677 697 756 785 823 836 847 894 914 972 1047 1081 1107 1251 1263 1323 1332 1345 1381 2873 2952 3018 3043 3052 3071", "poses_and_their_eV_above_it_on_the_structures_mesh": [["C to 2 Mo (×4); C to 1 Mo (×2)", 0.0], ["C to 1 Mo (×3); C to 2 Mo (×3)", 0.01], ["C to 2 Mo (×4); C to 1 Mo (×2)", 0.06], ["C to 3 Mo (×4); C to 1 Mo (×2)", 0.45]], "structure_Å": "C1 0.00 0.00 1.42; H2 -0.91 -0.57 1.63; C3 -0.11 1.47 1.62; H4 -1.03 1.78 2.13; C5 1.13 2.20 1.98; H6 1.03 3.16 2.52; C7 2.35 1.47 2.23; H8 3.20 1.98 2.71; C9 2.46 0.09 1.88; H10 3.34 -0.47 2.25; C11 1.25 -0.71 1.65; H12 1.21 -1.73 2.03; Mo(s) 1.30 -0.81 -0.58; Mo(s) -0.56 1.07 -0.69; Mo(s) 0.30 3.40 0.09; Mo(s) 2.47 1.66 0.02; Mo(s) 4.34 -0.35 0.03"}, "run_times": ["a search for a fragment's poses with the learned potential PET-MAD (78 atoms): 1,181 s on 16 vCPUs (Intel Xeon).", "relaxations with a learned potential, and not DFT (78 atoms): 20 s on one shared H100.", "rev-vdW-DF2 relaxation of a slab, 6 runs (66 to 78 atoms): 29 to 417 s each on 16 vCPUs (AMD EPYC, Intel Xeon).", "rev-vdW-DF2 single point on a slab, with a search for lower electronic states, 4 runs (66 to 78 atoms): 16 to 359 s each on 16 vCPUs (AMD EPYC).", "r²SCAN+rVV10 single point on a slab, with a search for lower electronic states, 2 runs (66 to 78 atoms): 117 to 472 s each on 16 vCPUs (AMD EPYC, Intel Xeon).", "optB88-vdW single point on a slab, with a search for lower electronic states, 2 runs (66 to 78 atoms): 36 to 60 s each on 16 vCPUs (AMD EPYC).", "RPBE single point on a slab, with a search for lower electronic states, 2 runs (66 to 78 atoms): 34 to 67 s each on 16 vCPUs (AMD EPYC).", "rev-vdW-DF2 force constants of an adsorbate by finite differences in the DFT code, 2 runs (78 atoms): 875 to 1,660 s each on 16 vCPUs (Intel Xeon)."]}